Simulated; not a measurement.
{"formula": "BaPdS2", "space_group": "Cmcm", "property": "point defect", "of": {"defect": "La on Ba's site"}, "method": {"name": "DD-RSH-CAM supercell at one k-point, with the atoms held where r²SCAN+rVV10 left them after a search in PBEsol, and corrected for its size", "program": "VASP 6.6.1, with our DFT code for the band gap and the permittivities, our DFT code for the step to the valence-band top, and pydefect 0.10.1 for the correction", "known_error": "Seventeen donors' levels were 0.19 eV from measured ones on average, but the six deeper than 0.1 eV were 0.4 off and the worst 1.7. Any check of this hybrid's levels against measurement, here or in the notes, used r²SCAN's step from the supercell's highest filled level to the valence-band top. None was repeated with the hybrid's own step, which is used here. That step is calculated in our DFT code, and is taken to be the same in VASP."}, "notes": ["Those differ slightly, which adds to the error of any difference between the runs, and can by itself fail a check.", "Charges from +1 to −1 were calculated, in a supercell of 48 atoms whose images lie 10.7 Å apart. There, at one mean-value k-point, away from Γ, VASP relaxed eleven defect structures with PBEsol, and then, with r²SCAN+rVV10, the best at each charge that the defect held. A relaxation stops, often at its first step in the second functional, once it is predicted to gain under 4 meV more in the first or 8 meV in the second, and that gain is counted. One that runs out of steps may have up to 50 meV left. The size correction (after Kumagai and Oba) uses a static permittivity of 10 to 27 by axis, from our DFT code's perturbation theory with r²SCAN. That functional gives this crystal a direct gap of only 0.32 eV, so the permittivity is a rough one, from a coarse k-mesh that avoids the points of high symmetry.", "Only the nearest neighbours are listed, so longer bonds may be left out."], "caution": "Some of these results are doubtful; see the notes after them.", "values": {"host_band_gap_eV": 1.95, "stable_charges": [1, 0], "further_charges_may_be_stable": true, "transition_levels": [{"charges": "+1/0", "above_valence_band_eV": null, "below_conduction_band_eV": null}]}, "structure": {"cell": {"a": 6.782, "b": 10.663, "c": 5.6}, "sites": [["Ba", "4c", 0, 0.3496, 0.25], ["Pd", "4a", 0, 0, 0], ["S", "8g", 0.2374, 0.0965, 0.25]], "relaxed_in": "r²SCAN+rVV10", "starting_structure": "a calculated one from the Materials Project"}, "ground_state": {"method": "r²SCAN+rVV10", "program": "our DFT code", "energy_above_hull_meV_per_atom": 15, "magnetic_order": "none"}, "notes_on_the_results": {"notes": ["VASP then ran DD-RSH-CAM on two of the defect's structures and on the perfect cell, with the atoms held. Those are the states that were stable in r²SCAN or might become so, with any other spin that lay lowest in PBEsol but that neither of the two could hold, and the hybrid hasn't tested any other charge. The valence-band top is the perfect cell's highest level, moved by DD-RSH-CAM's own step from its k-point to the true top, and the gap of 1.9 eV is DD-RSH-CAM's by our DFT code. The step from the perfect cell's highest filled level to the valence-band top is 0.06 eV, by two DD-RSH-CAM runs in our DFT code on r²SCAN+rVV10's structures: the perfect supercell at its one k-point, and the crystal's own cell on a k-mesh. Having only one k-point shifts that level, usually downwards through the exact exchange, and counting the step from it cancels that error. DD-RSH-CAM's share of exact exchange falls from 100% at short range to 14% at long range, which is the inverse of the crystal's electronic permittivity, and is half way between at 0.4 Å. Where a band edge is made of d levels whose shell isn't full, DD-RSH-CAM's gap can be far too wide: by 1 to 3 eV in the monoxides from MnO to NiO (Liu et al., 2020, J. Phys.: Condens. Matter 32, 015502). In our tests it is 0.7 eV too wide in TiO₂, whose shell is empty, and in LiCoO₂, whose cobalt has no moment, it is 6.5 eV where HSE06 gives 4.2.", "As the Fermi level rises through the gap, the defect's charge goes from +1 to 0. (+1/0) isn't settled: at a charge of 0, not every starting structure settled in the search for a distortion that traps its electron. It isn't known whether the defect can turn negative.", "Counting from the valence-band top, the study from r²SCAN+rVV10's energies, in HSE06's gap of 1.2 eV, has (+1/0) not settled.", "At a charge of +1, it has 8 S at 2.98 to 3.53 Å, where Ba had 8 S at 3.14 to 3.37 Å, and lies 0.3 Å off the site.", "In DD-RSH-CAM some of the charge is in a band at a charge of 0, so that state is left out.", "Where La has a partly filled d or f shell, its levels are less sure, since its structures and spins come from semilocal functionals, and a hybrid too can misplace such a shell. At a charge of −1 the extra electrons spread widely from each of the search's usual starting structures that settled in PBEsol, whose conduction band lies too low. So four distorted starting structures were relaxed again at a k-point where that band lies 0.19 eV higher. None gave a settled structure with those electrons localised in the gap. A DX centre isn't ruled out.", "These further numbers aren't settled. A state at a charge of 0 isn't counted, since some of the charge is in a band. If it is counted, then by DD-RSH-CAM's own states, at +1 and 0, (+1/0) lies 0.05 eV below the conduction-band bottom. The energy of so spread an electron depends on the cell. At its one k-point, the perfect crystal's lowest empty level lies 0.32 eV above the conduction-band bottom, and the electron gains up to 0.24 eV by exchange with itself.", "The remaining notes are on the crystal's structure and ground state.", "In r²SCAN+rVV10, a gap as narrow as this crystal's is often half the real one, or less."]}, "run_times": {"this_property": ["Our DFT code, r²SCAN DFPT permittivity and Born charges with their ground state (8 atoms, 192 k-points, further k-points of its own for the field's response): 39 s on 16 vCPUs (AMD EPYC).", "Our DFT code, RPA@r²SCAN dielectric matrix at one q-point with its ground state (8 atoms, 4 k-points, 845 empty bands, 150 eV screening cutoff): 18 s on 16 vCPUs (AMD EPYC).", "Our DFT code, DD-RSH-CAM single point (8 atoms, 105 k-points): 77 s on 16 vCPUs (AMD EPYC).", "Our DFT code, DD-RSH-CAM's screened stand-in single point with band energies, 2 runs (8 atoms, 105 k-points, bands at 1 k-point): 1.8 to 2.1 min each on 16 vCPUs (AMD EPYC).", "Our DFT code, r²SCAN single point, 2 runs (8 atoms): 9 s (48 k-points) and 11 s (192 k-points) on 4 vCPUs (AMD EPYC).", "Our DFT code, r²SCAN single point with band energies, 3 runs (8 atoms): from 6 s (105 k-points, bands at 4 k-points) to 20 s (120 k-points, bands at 108 k-points) on 4 vCPUs (AMD EPYC), summing to 37 s.", "Our DFT code, HSE06 single point with band energies (8 atoms, 105 k-points, bands at 1 k-point): 78 s on 16 vCPUs (AMD EPYC).", "Our DFT code, r²SCAN DFPT permittivity and Born charges with their ground state (8 atoms, 48 k-points): 3.3 min on 4 vCPUs (AMD EPYC).", "Our DFT code, r²SCAN DFPT Γ-point phonons with their ground state (8 atoms, 48 k-points): 5.0 min on 16 vCPUs (AMD EPYC).", "pydefect, finite-size charge corrections, 10 runs: 2 to 3 s each on 4 vCPUs, summing to 22 s.", "Our DFT code, DD-RSH-CAM single point of the perfect supercell for the step to the valence-band top (48 atoms, 1 k-point): 96 s on 16 vCPUs (Intel Xeon).", "Our DFT code, DD-RSH-CAM single point with band edges for the step to the valence-band top (8 atoms, 125 k-points): 82 s on 16 vCPUs (Intel Xeon).", "Its runs, timed or not, include those on the perfect crystal, and the semilocal search for the defect's structures."]}}